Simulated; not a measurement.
{"formula": "Li5PaS5", "space_group": "C2/m", "property": "Bader charges", "method": {"name": "r²SCAN, with Bader's analysis of the density", "program": "our DFT code", "known_error": "In our tests on over 100 crystals, our DFT code's and VASP's mean charges of an element differed by 0.01 e in the median, and by about 0.3 e at most, in perchlorates, where our DFT code's match a calculation with all the electrons."}, "notes": ["Sites are numbered by element in the order of the structure's list, and are given only where an element's atoms differ by 0.05 e or more.", "A Bader charge is not an oxidation state: in a salt it's usually smaller, and in an alloy it also counts how the atoms share the space.", "Our own script averages the atoms' charges, and gives any maximum of the density on a bond between two like atoms of a non-metal or metalloid to those atoms.", "The values leave out spin–orbit coupling.", "The remaining notes are on the crystal's structure and ground state.", "Few compounds of Pa have been made, so a missing competing phase is likelier than usual.", "The gap in r²SCAN is typically 20 to 30% too narrow, by our tests.", "With spin–orbit coupling a gap in r²SCAN is usually too narrow, so it needn't be nearer the real one than the gap without."], "structure": {"cell": {"a": 12.16, "b": 5.299, "c": 7.405, "beta": 110.03}, "sites": [["Li", "2a", 0, 0, 0], ["Li", "4i", 0.3034, 0, 0.1745], ["Li", "4i", 0.3094, 0, 0.6341], ["Pa", "2c", 0, 0, 0.5], ["S", "2d", 0, 0.5, 0.5], ["S", "4i", 0.1512, 0, 0.3187], ["S", "4i", 0.1695, 0, 0.8292]], "relaxed_in": "r²SCAN", "starting_structure": "a calculated one from the Open Quantum Materials Database"}, "values": {"mean_charges_e": {"Li": 0.9, "Pa": 2.36, "S": -1.37}, "charges_of_unlike_sites_e": {"S1": -1.29, "S2": -1.43, "S3": -1.36}, "mean_basin_volumes_Å3": {"Li": 4.1, "Pa": 18.0, "S": 35.4}}, "ground_state": {"method": "r²SCAN", "program": "our DFT code", "energy_above_hull_meV_per_atom": 33, "magnetic_order": "none"}, "notes_on_the_results": {"notes": ["The basins leave out 4% of the cell, where the density is under 0.001 electrons per bohr³."]}, "run_times": {"this_property": ["Our DFT code, r²SCAN single point with Bader charges (11 atoms, 200 k-points): 35 s on 4 vCPUs (Intel Xeon)."]}}